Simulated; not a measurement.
{"formula": "Hf3Co8Pd", "space_group": "R3m", "property": "plasma frequency and Fermi velocity", "method": {"name": "r²SCAN", "program": "The DFT code and BoltzTraP2 26.3.1", "known_error": "In our tests on 28 metals, its plasma frequencies missed the measured ones by 13% in the median and were mostly too high, most of all in the magnets Fe and FeSn, at 1.7 and 2.6 times the measured."}, "notes": ["BoltzTraP2 interpolated the bands from 144 irreducible k-points. The sums over the Fermi surface are at 300 K, without spin–orbit coupling. The plasma frequency is Drude's, unscreened. All electrons are taken to have one mean free path λ, which isn't calculated. Correlations that make electrons heavier are left out.", "These are the figures of the magnetic order that is given, and can change much with that order.", "The remaining notes are on the crystal's structure and ground state.", "r²SCAN puts the magnetic metals Cr, Fe and Co too low in energy beside many of their compounds, so one that has been made can seem unstable, most of all where that element is among its competing phases.", "r²SCAN can give a metal moments that are too large, or that the real one lacks, and can choose the wrong order."], "values": {"plasma_frequency_eV": 2.35, "rms_fermi_velocity_1e5_m_per_s": 1.85, "resistivity_times_mean_free_path_1e-16_ohm_m2": 22.6, "lowest_plasma_frequency_eV": 2.21, "highest_plasma_frequency_eV": 2.42, "resistivity_times_mean_free_path_along_best_axis_1e-16_ohm_m2": 22.0, "resistivity_times_mean_free_path_along_worst_axis_1e-16_ohm_m2": 23.9, "spin_polarisation_of_current_percent": 68}, "structure": {"cell": {"a": 4.848, "c": 23.576}, "sites": [["Hf", "3a", 0, 0, 0], ["Hf", "3a", 0, 0, 0.1297], ["Hf", "3a", 0, 0, 0.5142], ["Co", "3a", 0, 0, 0.32], ["Co", "3a", 0, 0, 0.8184], ["Co", "9b", 0.1664, 0.8336, 0.402], ["Co", "9b", 0.17, 0.83, 0.9015], ["Pd", "3a", 0, 0, 0.6339]], "relaxed_in": "r²SCAN", "starting_structure": "a calculated one, made by putting other elements into a structure from the Materials Project or the Crystallography Open Database and relaxing it with the learned potential PET-OMat"}, "ground_state": {"method": "r²SCAN", "program": "dft", "energy_above_hull_meV_per_atom": 36, "magnetic_order": "ferromagnetic"}, "notes_on_the_results": {"notes": ["The plasma frequency is 2.42 eV in the ab plane and 2.21 along c, with a root mean square of 2.35.", "The resistivity times λ is 22.0 × 10⁻¹⁶ Ω m² in the ab plane and 23.9 along c, with a harmonic mean of 22.6.", "The mean plasma frequency is 2.15 eV for the majority spin and 0.94 eV for the minority spin, which add in squares. In these sums the two spins have 0.21 and 0.61 states per eV and atom, with root-mean-square velocities of 3.34 and 0.86 × 10⁵ m/s. With one relaxation time, the current's spin polarisation is 68%, in favour of the majority spin."]}, "run_times": {"this_property": ["r²SCAN single point with band energies, 3 runs (12 atoms, 784 k-points, spin-polarised): from 49 s (bands at 58 k-points) to 81 s (bands at 320 k-points) on 16 vCPUs (AMD EPYC), summing to 3.0 min.", "BoltzTraP2, band interpolation and Boltzmann transport, 2 runs (12 atoms, 20 bands): 6 s (58 irreducible k-points) and 6 s (144 irreducible k-points) on 4 vCPUs (AMD EPYC).", "Together these used 49 vCPU-minutes."]}}